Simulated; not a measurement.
{"formula": "Pd3CuZn2", "space_group": "P4/mmm", "property": "orbital make-up of the electronic states", "method": {"name": "r²SCAN, with Löwdin's projections of the states", "program": "our DFT code", "known_error": "In our tests on 61 crystals, our DFT code and VASP agreed within 0.05 eV on a centre and 1 point on a share nine times in ten, but another choice of orbitals often changes a share by 10 to 60% of itself, and typically moves a centre by 0.1 eV, or by 0.3 for an early metal's d and 0.7 for a metal's p."}, "notes": ["Our DFT code projects the states on free atoms' orbitals, made orthogonal by Löwdin's method, and our own script averages over energy, so counts and shares are approximate.", "A shell's centre is the mean energy of the middle 80% of its filled states, over all its element's atoms, and its marks are the means around their 10% and 90% points. Its count includes its share of the bonds, so a formally empty shell has one too.", "In our tests against measurement (in arXiv:1505.05245 and arXiv:2007.11150), r²SCAN put the d states of Zn and Cd 1.6 to 3.2 eV too high.", "Energies are from the Fermi level, and states are counted down to −12 eV, or −17 for Zn 3d. A shell may have gaps between its marks, so its centre is a mean and needn't be a level. Weight in a distant band can pull a mark far out, and the centre too.", "Densities of states are of both spins, and are converged to about 5%, except beside narrow peaks and in dips. Those at the Fermi level are averaged over about 0.1 eV, so beside a steep edge they take in its tail."], "caution": "Some of these results are doubtful; see the notes after them.", "values": {"filled_shells": {"Pd 4d": {"electrons_per_atom": 9.6, "centre_eV": -3.23, "lower_mark_eV": -5.3, "upper_mark_eV": -1.5}, "Cu 3d": {"electrons_per_atom": 9.8, "centre_eV": -2.25, "lower_mark_eV": -4.0, "upper_mark_eV": -1.2}, "Zn 3d": {"electrons_per_atom": 10.0, "centre_eV": -7.48, "lower_mark_eV": -7.8, "upper_mark_eV": -6.6}}, "states_at_the_fermi_level_per_eV_per_atom": 0.24, "mean_states_per_eV_per_atom_in_ranges_from_the_fermi_level": {"−1.5 to 0 eV": 0.68, "−0.3 to 0 eV": 0.24, "0 to 0.3 eV": 0.28, "0 to 1.5 eV": 0.29}, "shares_at_the_fermi_level_percent": {"Pd 4d": 30, "Cu 3d": 8, "Zn 3d": 1, "the rest": 61}, "states_at_the_fermi_level_per_eV_per_atom_of_its_element": {"Pd 4d": 0.15, "Cu 3d": 0.11, "Zn 3d": 0.006}}, "structure": {"cell": {"a": 2.957, "c": 9.368}, "sites": [["Pd", "1a", 0, 0, 0], ["Pd", "2g", 0, 0, 0.3343], ["Cu", "1d", 0.5, 0.5, 0.5], ["Zn", "2h", 0.5, 0.5, 0.1717]], "relaxed_in": "r²SCAN", "starting_structure": "a calculated one from the Alexandria database"}, "ground_state": {"method": "r²SCAN", "program": "our DFT code", "energy_above_hull_meV_per_atom": 13, "magnetic_order": "none"}, "notes_on_the_results": {"notes": ["Within 1.5 eV of the Fermi level the density of states, per eV and atom and averaged over about 0.1 eV, is highest (1.75) at −1.20 eV. Within 1.5 eV of the Fermi level it is lowest (0.20) at −0.50 eV.", "The rest of the states lies in shells that aren't named, such as most elements' outer s, or in no orbital, as between the atoms. At the Fermi level it is so large that the named shells are a poor description. Most metals' empty p shells aren't projected on, so their neighbours' counts and shares take in part of that weight.", "The remaining notes are on the crystal's structure and ground state.", "Started from a learned potential's guess instead, DFT relaxes the crystal into another form, with space group P4/mmm and 13.64 Å³ per atom, which is 4 meV per atom lower."]}, "run_times": {"this_property": ["Our DFT code, r²SCAN single point with density of states (6 atoms, 576 k-points, 3,388-point k-mesh for the density of states): 29 s on 4 vCPUs (AMD EPYC)."]}}